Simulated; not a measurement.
{"formula": "ZnGa2S4", "space_group": "I-4", "property": "refractive index and optical absorption", "method": {"name": "r²SCAN by independent particles, moved to HSE06's gap, without excitons, local fields, phonons or spin–orbit coupling", "program": "dft", "known_error": "In our tests on 54 crystals with direct gaps over 1.2 eV, it missed the refractive index measured below the gap by 3% on average, while Abbe numbers were about a quarter too high, and absorption near the edge was often only half the measured."}, "notes": ["The onsets share the error of HSE06's gap. In our tests on 150 semiconductors to which it gave 1 to 4 eV, HSE06 missed the measured gap by 0.3 eV on average, and was up to about 1 eV too narrow in ionic ones.", "The remaining notes are on the crystal's structure and ground state.", "The gap in r²SCAN is typically 20 to 30% too narrow, by our tests."], "values": {"refractive_index_at_long_wavelengths": 2.33, "electronic_permittivity": 5.45, "refractive_index_at_589_nm": 2.43, "refractive_index_at_589_nm_by_polarisation": {"across c": 2.43, "along c": 2.44}, "birefringence_at_long_wavelengths": 0.005, "birefringence_at_589_nm": 0.008, "abbe_number": 18, "onset_of_direct_absorption_at_1_per_μm_eV": 3.57, "onset_above_band_gap_eV": 0.02, "onset_of_direct_absorption_at_10_per_μm_eV": 4.34, "direct_absorption_at_589_nm_per_μm": 0, "efficiency_of_an_ideal_solar_cell_0.5_μm_thick_by_direct_absorption_percent": 1.0}, "structure": {"cell": {"a": 5.312, "c": 10.394}, "sites": [["Zn", "2a", 0, 0, 0], ["Ga", "2b", 0, 0, 0.5], ["Ga", "2c", 0, 0.5, 0.25], ["S", "8g", 0.241, 0.2503, 0.6301]], "relaxed_in": "r²SCAN", "starting_structure": "a calculated one from the Materials Project"}, "ground_state": {"method": "r²SCAN", "program": "dft", "energy_above_hull_meV_per_atom": 0, "magnetic_order": "none"}, "notes_on_the_results": {"notes": ["Every transition is moved up by 0.62 eV, which makes the least direct gap 3.55 eV, as in HSE06. That is also its band gap.", "The transition across r²SCAN's least direct gap, at Γ, is allowed: its Kane energy 2|p|²/m is 9.7 eV, as a mean over polarisations (9.5 across c and 10 along c). That is summed over the 3 transitions within about 0.03 eV of the lowest.", "Up to 11 eV, the mean ε₂, smoothed, has a peak of 11 at 7.2 eV."]}, "run_times": {"this_property": ["HSE06 single point with band energies (7 atoms, 75 k-points, bands at 3 k-points): 30 s on 16 vCPUs (AMD EPYC).", "r²SCAN single point with independent-particle optics, 2 runs (7 atoms, 128 k-points): 5 s (1 k-point for the optics, 14 empty bands) and 51 s (29 empty bands) on 4 vCPUs (AMD EPYC).", "Together these used 12 vCPU-minutes."]}}